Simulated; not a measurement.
{"kind": "the pinning of a ferroelectric domain wall by a point defect", "material": "AlN", "phase": "wurtzite (P6₃mc), whose non-polar parent has flat hexagonal layers. That phase is assumed, and needn't be the stable one, nor switch in practice", "condition": "on its own relaxed lattice", "wall": "180° wall on (21-30), an IDB* with a kink every 2½ cells, whose step moves those kinks", "defect": "Ti in place of Al, with a charge of +1", "site": "at (0.333, 0.667, 0) of the non-polar parent's cell", "method": "Plane-wave PAW DFT at 0 K, with no applied field and no zero-point energy, in our DFT code, whose builds are named with the runs below. The main method is r²SCAN+rVV10, on whose forces the structures were relaxed. The periodic cell has 216 sites and two walls, and is 27 Å long. Its vectors are held at the clean cell's, midway through a step. The defect repeats every 8.2 Å along the wall, one to 82 Å², and every energy is for that area. A uniform background balances its charge, with no correction. Its images make a charged sheet, whose field can attract a wall that is more polarisable than a domain. One wall was put at 8 places, 1.0 Å apart. At each, the defect began on its own site, wherever the switching had carried that, and its diffusion wasn't searched. Deep in a domain the defect lies 8.5 Å or more from either wall. Each time DFT relaxed it, the learned potential PET-MAD then relaxed 11 shaken copies, and DFT tried the lowest other forms that it found, and those from the wall's other places, if any. A wall's stated distance leaves out any slide or lean of under a fifth of a step. At its lowest place, the host's moves and any empty site count from a clean cell whose wall lies only about there, which can shift them by 0.1 Å or more. A climbing elastic band joins each place to the next. It began on the clean wall's path, and on another too where PET-MAD found a lower one from other orders of the moving rows. The values in r²SCAN, PBEsol, LDA and HSE06 are single points on the main method's structures, stretched to each one's own lattice, which tend to agree better than separate relaxations would. VASP 6.6.1 repeated the main method's points, with its own PAW potentials at 600 eV, and a roughly converged run put another spin state of one structure 3.9 eV higher. Our DFT code's energies are on a shifted 2×2×1 k-mesh, at a cutoff of 540 eV (510 in HSE06). Its search for lower electronic states was on for each of those points, which were closed shells, without spin.", "numerical_checks": "For 55 cases in AlN, GaN and ZnO, a cell of 1.5 or 2 times the area, with longer columns, changed 54 bindings by 0.012 eV on average (7% of their mean size, and 0.15 eV at most, though some under 0.04 eV rose by half or more), and one by 0.22 eV, or 46% (GaN's N vacancy with a charge of +3, which took another form in the wider cell). But the barrier through the defect, less the clean wall's, fell in 46 of the 47 that have one, on average by about 100% of its mean size, and in nine enough to change its sign. For three defects in PbTiO₃, at 2.25 times the area, those two changes were 27% and 87%. For six at HfO₂'s Pbca wall, at twice the area, they were 7% and 104%, and for a charged vacancy the second changed sign. At another of HfO₂'s (010) walls three bindings fell by 8 to 38%, most for a charged vacancy that had held the wall partway through a step. So barriers, and such bindings, hold only for the cell that is named. Other walls of fluorites, and the niobates, hadn't been compared so. In 16 cases VASP's bindings on the same structures differed by 4% on average. Three times as many shaken copies changed none of 15 defects in AlN, HfO₂ and PbTiO₃ by over 1 meV, but shakes can miss a lower form altogether. Only fluorites can have had such starts, and the method says if they did. ", "series": ["The 180° wall on (21-30), an IDB* with a kink every 2½ cells, whose step moves those kinks, in AlN, on its own relaxed lattice, with a defect at (0.333, 0.667, 0) of the non-polar parent's cell, in a supercell of 216 sites, changing the defect", "The 180° wall on (21-30), an IDB* with a kink every 2½ cells, whose step moves those kinks, in AlN, with Ti in place of Al, with a charge of +1, at (0.333, 0.667, 0) of the non-polar parent's cell, changing the cell's width"], "lab_check": "No measured barrier or binding energy was found, nor any directly measured wall energy, so those are unchecked. The main method met five of six marks on walls' structure and gap, which were set beforehand. At GaN's (10-10) wall one domain's Ga layers lie 7.5 pm along c from the other's N layers, against a measured 8 ± 1 (7% less), and the wall expands by 4.7 pm, against 0 ± 4, which is the miss (1.7% of the planes' spacing; Labat et al., doi:10.1021/acsnano.5b03857). That plane is lower than (11-20), as is seen. The gap there is unchanged within 0.4%, where luminescence suggests a fall of 0.55% (arXiv:1607.04036). That met its mark only barely, so small changes of a gap shouldn't be trusted. In GaN with 31% Sc, the steps between facing columns are 2% larger for the metals, and 15% smaller for N, than those imaged in a film that its authors modelled at that share (arXiv:2312.08645).", "frame": "The wall lies in the xy plane, with the domain A above it and B below, and a step moves it upwards, so that B grows. From the non-polar parent, A's cations are shifted against its anions towards +x, and B's towards −x, and at a 90° wall both towards +z as well. A row is a line of atoms along x.", "meanings": "The binding energy is how far the lowest of the wall's places lies below the defect deep in the domain that it prefers. It's about zero or negative for a defect that repels the wall. The highest climb is the largest rise from any place to a later one as the wall passes, where steps beyond those calculated are taken to have the clean barrier.", "binding_energy_eV": {"r²SCAN+rVV10": 0.077, "r²SCAN": 0.074, "PBEsol": 0.095, "LDA": 0.097, "HSE06": 0.084, "r²SCAN+rVV10 in VASP": 0.078}, "energy_deep_in_B_less_that_deep_in_A_eV": {"r²SCAN+rVV10": 0.0, "r²SCAN": 0.0, "PBEsol": 0.001, "LDA": 0.0, "HSE06": 0.001, "r²SCAN+rVV10 in VASP": 0.004}, "clean_wall's_barrier_eV": {"r²SCAN+rVV10": 1.025, "r²SCAN": 1.027, "PBEsol": 0.94, "LDA": 0.976, "HSE06": 1.011, "r²SCAN+rVV10 in VASP": 1.038}, "barrier_of_the_step_through_the_defect_upwards_and_downwards_eV": {"r²SCAN+rVV10": [0.798, 0.798], "r²SCAN": [0.799, 0.799], "PBEsol": [0.726, 0.726], "LDA": [0.754, 0.755], "HSE06": [0.781, 0.78], "r²SCAN+rVV10 in VASP": [0.807, 0.805]}, "highest_climb_to_pass_the_defect_upwards_and_downwards_eV": {"r²SCAN+rVV10": [1.102, 1.144], "r²SCAN": [1.102, 1.144], "PBEsol": [1.035, 1.069], "LDA": [1.074, 1.109], "HSE06": [1.096, 1.135], "r²SCAN+rVV10 in VASP": [1.12, 1.154]}, "agreement": "The methods agree on the sign of the defect's binding energy to the wall, and span 24% of the largest value. The methods agree on the sign of the barrier of the step through the defect, as the mean of its two directions, less the clean wall's, and span 7% of the largest value. The methods agree on the sign of the highest climb to pass the defect, in the harder direction, less the clean wall's barrier, and span 13% of the largest value.", "as_the_wall_passes": {"states": ["defect deep in A", "wall 3.4 Å below the defect", "top of band 1", "wall 2.4 Å below the defect", "top of band 2", "wall 1.4 Å below the defect", "top of band 3", "wall 0.3 Å below the defect", "top of band 4", "wall 0.7 Å above the defect", "top of band 5", "wall 1.7 Å above the defect", "top of band 6", "wall 2.7 Å above the defect", "top of band 7", "wall 3.7 Å above the defect", "defect deep in B"], "energies_eV": {"r²SCAN+rVV10": [0.0, 0.012, 1.067, -0.007, 0.987, -0.036, 0.992, -0.077, 0.72, -0.077, 0.947, -0.057, 1.006, -0.019, 1.025, 0.0, 0.0], "r²SCAN": [0.0, 0.012, 1.069, -0.007, 0.992, -0.034, 0.997, -0.074, 0.724, -0.074, 0.951, -0.056, 1.01, -0.02, 1.027, 0.0, 0.0], "PBEsol": [0.0, 0.012, 0.974, -0.015, 0.883, -0.048, 0.891, -0.094, 0.631, -0.095, 0.847, -0.067, 0.908, -0.026, 0.935, 0.002, 0.001], "LDA": [0.0, 0.012, 1.012, -0.014, 0.916, -0.051, 0.925, -0.097, 0.658, -0.097, 0.885, -0.066, 0.947, -0.025, 0.972, 0.001, 0.0], "HSE06": [0.0, 0.015, 1.051, -0.011, 0.97, -0.039, 0.975, -0.084, 0.697, -0.083, 0.923, -0.064, 0.985, -0.024, 1.009, 0.002, 0.001], "r²SCAN+rVV10 in VASP": [0.0, 0.012, 1.076, -0.008, 0.996, -0.037, 1.001, -0.078, 0.728, -0.076, 0.958, -0.054, 1.018, -0.017, 1.036, 0.003, 0.004]}}, "in_r²SCAN+rVV10": {"clean_wall_energy_mJ_per_m2": 292, "single_domain": {"lattice_Å": {"a": 3.104, "c": 4.973}, "change_of_polarisation_as_the_wall_passes_by_Berry_phases_µC_per_cm2": 269.7}, "deep_in_A": {"Ti in place of Al": {"distances_to_the_nearest_counter_ions_Å": [1.91, 1.91, 1.91, 1.93, 3.01], "Bader_charge": 2.05}, "furthest_move_of_a_host_atom": "Al, by 0.05 Å"}, "deep_in_B": {"Ti in place of Al": {"distances_to_the_nearest_counter_ions_Å": [1.91, 1.91, 1.92, 1.93, 3.01], "Bader_charge": 2.05}, "furthest_move_of_a_host_atom": "Al, by 0.05 Å"}, "at_the_lowest_of_the_wall's_places": {"Ti in place of Al": {"distances_to_the_nearest_counter_ions_Å": [1.89, 1.91, 1.91, 1.94, 2.94], "Bader_charge": 2.05}, "furthest_move_of_a_host_atom": "Al, by 0.06 Å"}}, "from_the_last_filled_level_to_the_first_empty_one_on_the_k-mesh_deep_in_A_deep_in_B_and_at_the_lowest_place_eV": {"about": "The charged sheet bends the bands across this cell, which can narrow these by 1 eV or more, and in a squat cell its images can widen them. So they're neither the crystal's gap nor a lone defect's level.", "r²SCAN+rVV10": [3.14, 3.13, 2.97], "HSE06": [4.22, 4.21, 4.03], "with_the_walls_and_no_defect": {"r²SCAN+rVV10": 5.59, "HSE06": 6.35}}, "structure_in_r²SCAN+rVV10": {"about": "The atoms within 3.9 Å of the defect at the lowest of the wall's places, in Å from it.", "atoms": ["Ti 0.000 0.000 0.000", "N -0.509 1.785 0.356", "N -0.046 -0.610 -1.807", "N -0.529 -1.212 1.385", "N 1.944 -0.008 0.011", "Al 1.907 -0.613 -1.804", "N -2.944 -0.010 -0.002", "Al -2.441 -1.200 1.361", "Al -2.463 1.751 0.352", "Al 2.558 1.744 0.363", "Al 0.085 2.353 2.067", "Al 0.067 -2.967 1.051", "Al 2.570 -1.203 1.365", "Al 0.082 -0.592 3.095", "Al -0.637 -2.380 -2.101", "Al -0.626 2.981 -1.115", "Al -0.635 0.599 -3.143", "N -0.037 -3.517 -0.743", "N -0.518 1.163 3.381", "N -0.030 2.337 -2.760", "Al -3.099 -0.609 -1.794", "N 1.967 2.339 2.029", "N 1.972 -0.596 3.040", "N 1.979 -2.938 1.034"]}, "run_times": ["r²SCAN+rVV10 relaxation of the unit cell in our DFT code, with starts or steps proposed by the learned potential PET-MAD, and its Berry phases (4 atoms): 26 s on 8 vCPUs (AMD EPYC).", "r²SCAN+rVV10 relaxations and elastic bands of a clean wall in our DFT code, with starts or steps proposed by the learned potential PET-MAD (108 atoms): 710 s on 8 vCPUs (AMD EPYC).", "r²SCAN+rVV10 single points in our DFT code, with a search for lower electronic states, 2 runs (108 to 216 atoms): 142 to 404 s each on 8 vCPUs (AMD EPYC).", "r²SCAN+rVV10 relaxations and elastic bands of the clean wall in the defect's cell, in our DFT code, with starts or steps proposed by the learned potential PET-MAD (216 atoms): 2,170 s on 16 vCPUs (AMD EPYC).", "r²SCAN+rVV10 relaxations of the defect with the wall at one place, in our DFT code, with starts or steps proposed by the learned potential PET-MAD, 10 runs (216 atoms): 110 to 190 s each on 16 vCPUs (AMD EPYC, Intel Xeon).", "r²SCAN+rVV10 relaxations in our DFT code, where the defect's forms at the wall's places differed, from each other's: 9 s on 16 vCPUs (AMD EPYC).", "r²SCAN+rVV10 elastic bands of one step of the wall, in our DFT code, with starts or steps proposed by the learned potential PET-MAD, 7 runs (216 atoms): 635 to 893 s each on 16 vCPUs (AMD EPYC).", "r²SCAN relaxation of the unit cell in our DFT code, with starts or steps proposed by the learned potential PET-MAD, and its Berry phases (4 atoms): 22 s on 8 vCPUs (AMD EPYC).", "r²SCAN single points in our DFT code, with a search for lower electronic states (216 atoms): 356 s on 8 vCPUs (AMD EPYC).", "PBEsol relaxation of the unit cell in our DFT code, with starts or steps proposed by the learned potential PET-MAD, and its Berry phases (4 atoms): 20 s on 8 vCPUs (AMD EPYC).", "PBEsol single points in our DFT code, with a search for lower electronic states (216 atoms): 223 s on 8 vCPUs (AMD EPYC).", "LDA relaxation of the unit cell in our DFT code, with starts or steps proposed by the learned potential PET-MAD, and its Berry phases (4 atoms): 17 s on 8 vCPUs (AMD EPYC).", "LDA single points in our DFT code, with a search for lower electronic states (216 atoms): 212 s on 8 vCPUs (AMD EPYC).", "HSE06 relaxation of the unit cell in our DFT code, with starts or steps proposed by the learned potential PET-MAD (4 atoms): 19 s on 8 vCPUs (AMD EPYC).", "HSE06 single points in our DFT code, with a search for lower electronic states, 2 runs (216 atoms): 95 to 197 s each on one H200.", "r²SCAN+rVV10 single points in our DFT code, with a search for lower electronic states (216 atoms): 1,605 s on 16 vCPUs (AMD EPYC).", "r²SCAN single points in our DFT code, with a search for lower electronic states (216 atoms): 1,521 s on 16 vCPUs (AMD EPYC).", "PBEsol single points in our DFT code, with a search for lower electronic states (216 atoms): 514 s on 16 vCPUs (AMD EPYC).", "LDA single points in our DFT code, with a search for lower electronic states (216 atoms): 459 s on 16 vCPUs (AMD EPYC)."]}